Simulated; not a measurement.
{"formula": "Ti2RhAu", "space_group": "P4/mmm", "property": "magnetic ordering temperature, exchange couplings and magnons", "method": {"name": "r²SCAN linear response, with a classical Monte Carlo", "program": "The DFT code and UppASD 6.0.2"}, "notes": ["The spins are turned slightly, with all the electrons free to relax, and the energy is mapped on E = −Σ J e·e over pairs of unit vectors, so a positive J favours parallel spins.", "The Curie–Weiss temperature is much rougher than an ordering temperature, and can have the wrong sign where couplings compete.", "A coupling's neighbours are the number of such pairs that an atom of its first site has, on average.", "The values leave out spin–orbit coupling.", "The remaining notes are on the crystal's structure and ground state.", "r²SCAN can give a metal moments that are too large, or that the real one lacks, and can choose the wrong order."], "caution": "Some of these results are doubtful; see the notes after them.", "values": {"neel_temperature_K": 170, "mean_field_temperature_K": 314, "curie_weiss_temperature_K": 195, "model_keeps_the_order": true, "magnon_bandwidth_meV": 494, "fastest_magnon_speed_km_per_s": 18, "mean_spins_with_what_they_induce_μB": {"Ti": 0.74}, "chief_couplings": [{"pair": "Ti–Ti", "distance_Å": 2.93, "neighbours": 4, "spins": "parallel", "J_meV": 22.6}, {"pair": "Ti–Ti", "distance_Å": 3.4, "neighbours": 1, "spins": "opposed", "J_meV": -5.6}, {"pair": "Ti–Ti", "distance_Å": 3.95, "neighbours": 1, "spins": "parallel", "J_meV": -2.5}, {"pair": "Ti–Ti", "distance_Å": 4.15, "neighbours": 4, "spins": "parallel", "J_meV": -1.7}, {"pair": "Ti–Ti", "distance_Å": 4.49, "neighbours": 4, "spins": "opposed", "J_meV": 1.5}, {"pair": "Ti–Ti", "distance_Å": 5.37, "neighbours": 4, "spins": "opposed", "J_meV": -1.8}, {"pair": "Ti–Ti", "distance_Å": 5.87, "neighbours": 4, "spins": "parallel", "J_meV": -2.9}]}, "structure": {"cell": {"a": 2.934, "c": 7.358}, "sites": [["Ti", "2g", 0, 0, 0.2313], ["Rh", "1c", 0.5, 0.5, 0], ["Au", "1d", 0.5, 0.5, 0.5]], "relaxed_in": "r²SCAN", "starting_structure": "a calculated one from the Alexandria database"}, "ground_state": {"method": "r²SCAN", "program": "dft", "energy_above_hull_meV_per_atom": 48, "magnetic_order": "antiferromagnetic"}, "notes_on_the_results": {"notes": ["In this calculation it is a metal. The moment on Au (0.11 μB) counts as induced, and not as a spin. Induced moments are by Hirshfeld's partitioning.", "All of one atom's couplings add up to: Ti +81.1 meV. In such a sum each counts as positive where it favours this order. The model fades them out between 12 and 24 Å, and each sum is of the faded ones, though the chief couplings are given whole. In the model, parallel spins lie 15 meV per spin above this order, with the structure held.", "In the model this order is stable against every small turn, so no spiral, canting or other order lies lower.", "Moments this small change their size as they turn, which the model leaves out, so the temperatures may be wrong by a factor of two or more. Couplings that oppose this order cancel 37% of those that favour it. The Monte Carlo's figure is sensitive to errors in that share.", "The magnons are from linear spin-wave theory without anisotropy. The higher magnons would be broadened by the electrons' spin flips. The model holds these small moments at a fixed size, so its magnons may be far off.", "The response is on a k-mesh of 784 points, with a smearing of 0.1 eV.", "A metal's distant couplings converge slowly. In our test on 142 metals of up to 16 atoms, by the force theorem, a k-mesh 1.5 times as fine, with the couplings faded out by 36 Å, changed the mean-field temperature by a median 1%. It changed those stiffnesses and magnon speeds that we would give as values by a median 3%, and one in ten by over 14%, and it reversed the order's stability against small turns in 9 of the metals."]}, "run_times": {"this_property": ["r²SCAN single point (8 atoms, 128 k-points, spin-polarised, light settings): 11 s on 4 vCPUs (AMD EPYC).", "r²SCAN single point with exchange couplings (8 atoms, 784 k-points, spin-polarised): 38 min on 8 vCPUs (Intel Xeon).", "UppASD, classical Heisenberg Monte Carlo temperature scan with the model's ground state and spin waves (4 spins and 3,760 couplings per cell, supercells of some thousands of spins): 7.7 min on 4 vCPUs (AMD EPYC).", "Together these used 5.6 vCPU-hours."]}}